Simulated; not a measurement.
{"material": "amorphous SiO₂/largely crystalline HfO₂ with an oxide layer of 75% Ta and 25% Ga", "family": "dipole layers between amorphous silica and largely crystalline hafnia", "design": {"dopant": "Ga", "codopant": "Ta", "share": 75}, "added_cations_1e14_per_cm2": {"Ga": 1.81, "Ta": 5.44}, "method": "Learned potentials made this structure. NEP89 quenched the two films, and PET-MAD relaxed them, and then, with every mass set to 25 u, melted the middle of the stack at 5000 K, held it at 3200 K for 4.5 ps, cooled it to 1400 K in 9 ps and then to 100 K, and relaxed it. r²SCAN at 500 eV (PAW, Γ point, dipole correction) then relaxed it for up to 12 steps, towards 0.12 eV/Å. Atoms tagged 0 stayed where the potentials put them, and those tagged 2 moved as one body. The undoped stacks' and crystalline oxides' values were calculated beforehand in the DFT code, with the same PAW files. A threshold shift is the vacuum step of a blank, which is the same stack with a layer of HfO₂, less this stack's.", "check_against_measurements": "This method missed its check: for six elements, differences between mean shifts were 0.32 V off, where 0.25 was allowed and predicting no change gives 0.44. That supports a large change's direction, and not its size. The other quantities are unchecked. No measured shift was compared for Ga.", "limits": "There is no silicon channel, gate metal or fixed charge, and the layer was put at the interface by hand. The potentials have no explicit long-range electrostatics. PET-MAD's energies favour large dipoles more than r²SCAN's do, so it probably exaggerates differences between layers. The slab's free faces can set its gap. The melt's height is fixed by an assumed volume for each oxide, which the added thickness mostly repeats.", "note": "This is one small glass. Its step scatters from glass to glass by 0.6 to 1.2 V, depending on the layer, so only the mean of many is a prediction. A state's shares are as the DFT code divides it among the atoms, and another division would give other shares.", "zero_of_the_shifts": "The blank only adds HfO₂ to HfO₂, which should shift nothing, yet its vacuum step lies 0.26 ± 0.05 V from that of the stack with no layer, for an unknown cause. So the zero of these shifts is unsure by about that much, and those from the blank were mostly more negative than the measured ones. This layer's mean shift is negative from the blank and positive from the stack with no layer, so the calculation doesn't show which way it moves a threshold.", "threshold_shift_of_all_cells_V": {"mean": -0.124, "standard_error": 0.075, "cells": 127, "mean_from_the_stack_with_no_layer": 0.145}, "r2SCAN": {"vacuum_step_hafnia_less_silica_eV": -2.676, "slab_gap_eV": 3.112, "highest_filled_state_shares": {"O": 0.95, "Si": 0.03, "Hf": 0.0, "Ga": 0.01, "Ta": 0.0}, "lowest_empty_state_shares": {"O": 0.36, "Si": 0.0, "Hf": 0.09, "Ga": 0.0, "Ta": 0.55}, "threshold_shift_V": 1.879, "largest_force_left_eV_per_angstrom": 0.094, "dopants": {"Ga": {"effective_coordination_number": 3.93, "oxygen_bond_angstrom": 1.835, "share_of_its_oxygens_on_Si": 0.62, "share_of_its_oxygens_on_Hf": 0.25}, "Ta": {"effective_coordination_number": 4.86, "oxygen_bond_angstrom": 1.931, "share_of_its_oxygens_on_Si": 0.42, "share_of_its_oxygens_on_Hf": 0.29}}, "Si_O_Si_bridges": 42, "oxygens_on_one_Si": 13, "O_O_bonds": 0}, "structure_from_the_learned_potentials": {"cell_angstrom": [10.5, 10.5, 29.0], "elements": "O Si O O Si O O O Si O O O Si Si O O Si O O Si Si Si O O O O O O O Si Si O O Si O Si Si O Si O O O O O O O Si O O Si O Si O Si O Si O O O Si O O O Si O O Si Si O O O O O O Hf O O Hf O Hf O Hf O O Hf O O O O O O Hf O O Hf Hf O O Hf O Hf O O O O O O Hf Hf Hf O Hf O Hf Hf O Hf O O O O Hf O O O Hf Hf O O Hf O O O Hf O O Hf O O O Hf O O O Ga Ta Ta O O O Ta O O O O O O Ta O O O Ga O Ta O O O O O Ta", "tags": "11101001111001111000000001101101110011010000100011111010011010010000101122212222121121212211212111112211211111222112112211221221122212111222122111111111111111111111111111", "positions_angstrom": [[0.586, 7.711, 12.179], [7.21, 7.076, 11.598], [5.924, 6.102, 8.941], [5.727, 4.44, 7.119], [4.935, 8.746, 11.138], [9.86, 3.636, 5.719], [4.069, 10.345, 7.458], [7.731, 7.611, 10.193], [1.959, 1.298, 10.79], [7.104, 3.946, 9.554], [5.991, 8.026, 12.091], [3.89, 1.062, 5.115], [5.192, 7.603, 5.903], [7.031, 2.362, 12.655], [1.198, 5.832, 10.471], [3.164, 5.936, 9.0], [1.672, 6.611, 9.105], [2.062, 2.992, 5.468], [9.553, 6.292, 5.877], [6.739, 4.906, 8.276], [4.602, 10.347, 5.912], [10.162, 10.208, 6.345], [0.714, 2.523, 7.655], [4.682, 3.587, 5.031], [3.867, 2.398, 7.374], [6.735, 0.468, 16.208], [2.864, 1.078, 9.393], [0.279, 1.008, 5.548], [8.87, 2.231, 8.845], [8.53, 8.65, 9.2], [3.622, 2.554, 5.754], [1.573, 8.184, 9.432], [5.513, 2.296, 12.131], [7.827, 1.326, 15.287], [6.201, 0.14, 6.08], [4.479, 6.776, 8.747], [1.192, 6.238, 12.064], [0.475, 1.315, 10.069], [4.22, 1.172, 8.4], [5.283, 1.647, 9.52], [7.399, 4.626, 5.143], [4.439, 8.884, 5.205], [8.222, 4.952, 7.59], [5.248, 6.187, 5.108], [5.538, 10.235, 11.058], [1.017, 6.368, 7.584], [5.783, 4.693, 5.526], [9.318, 7.638, 8.213], [2.596, 6.222, 13.024], [0.23, 3.514, 11.978], [3.549, 8.733, 11.962], [4.939, 1.226, 11.085], [1.447, 10.361, 11.684], [8.778, 4.847, 6.043], [7.273, 1.224, 13.779], [7.301, 9.563, 6.583], [8.658, 9.953, 5.804], [1.625, 2.775, 11.564], [1.604, 0.571, 14.308], [10.303, 7.266, 6.968], [7.877, 2.086, 11.322], [10.142, 0.188, 7.899], [4.367, 7.405, 7.273], [8.342, 3.065, 10.113], [7.586, 9.566, 8.185], [0.325, 8.695, 6.315], [10.347, 1.604, 8.666], [0.586, 2.57, 6.04], [9.628, 3.799, 10.811], [6.732, 8.081, 6.18], [9.452, 9.466, 10.211], [4.626, 8.065, 9.734], [8.747, 9.416, 21.955], [5.247, 6.693, 22.154], [1.748, 8.167, 23.54], [6.954, 0.016, 20.244], [3.489, 1.772, 23.963], [10.494, 0.331, 22.433], [5.24, 4.164, 21.957], [10.494, 5.58, 22.44], [8.198, 4.875, 18.198], [5.249, 8.166, 23.544], [3.482, 8.001, 20.108], [5.312, 2.363, 18.311], [6.995, 0.329, 22.441], [2.733, 5.701, 15.94], [6.993, 1.769, 23.969], [8.647, 2.323, 18.408], [10.497, 9.462, 23.907], [1.745, 6.693, 22.152], [0.047, 8.019, 20.064], [8.699, 3.786, 19.847], [1.744, 1.443, 22.148], [8.756, 10.342, 18.299], [8.741, 2.916, 23.544], [1.753, 9.221, 19.814], [3.551, 0.018, 20.223], [5.247, 10.298, 18.2], [6.972, 1.198, 18.6], [7.008, 7.98, 20.125], [1.742, 2.915, 23.541], [7.0, 9.463, 23.917], [2.456, 2.972, 17.873], [0.332, 2.33, 16.701], [3.497, 7.023, 23.963], [5.194, 5.206, 18.388], [0.437, 4.95, 12.713], [5.257, 3.805, 19.841], [10.339, 1.169, 18.482], [3.54, 6.574, 18.681], [10.494, 1.768, 23.965], [3.495, 5.58, 22.439], [8.746, 6.693, 22.153], [3.575, 1.245, 18.504], [1.879, 3.864, 19.876], [8.744, 1.446, 22.151], [0.095, 6.577, 18.608], [1.772, 7.754, 18.262], [3.499, 9.465, 23.915], [10.498, 7.02, 23.968], [0.174, 2.76, 19.75], [8.769, 9.045, 19.843], [5.252, 9.414, 21.959], [5.245, 1.442, 22.155], [6.997, 5.269, 20.339], [8.748, 8.167, 23.541], [6.994, 5.578, 22.442], [10.394, 5.291, 20.174], [5.265, 7.657, 18.342], [3.494, 0.329, 22.438], [6.985, 4.211, 23.918], [1.751, 9.414, 21.954], [1.691, 0.222, 18.408], [5.241, 2.917, 23.543], [10.445, 0.035, 20.282], [9.345, 0.709, 15.25], [5.25, 9.093, 19.856], [8.736, 4.166, 21.96], [6.999, 7.019, 23.969], [1.742, 4.164, 21.958], [6.919, 6.477, 18.723], [10.487, 4.211, 23.914], [3.49, 4.214, 23.915], [3.48, 5.306, 20.307], [8.581, 4.407, 16.446], [3.432, 6.834, 14.593], [1.566, 4.081, 16.579], [5.14, 6.108, 14.227], [6.586, 5.59, 11.737], [3.573, 0.666, 16.509], [4.908, 10.102, 15.898], [1.826, 5.27, 18.366], [3.432, 1.061, 11.757], [1.656, 3.366, 14.878], [10.121, 2.57, 13.227], [6.973, 2.704, 20.147], [4.49, 8.285, 15.805], [0.368, 1.807, 14.776], [7.956, 2.796, 15.913], [7.268, 3.755, 13.435], [4.448, 10.424, 14.102], [0.57, 8.919, 10.787], [10.384, 5.011, 16.757], [6.919, 5.582, 13.711], [8.759, 7.447, 18.337], [8.08, 6.963, 13.015], [2.448, 8.5, 14.32], [3.497, 2.696, 20.12], [7.733, 5.629, 15.43], [2.787, 9.954, 13.169]]}, "structure_after_r2SCAN": {"cell_angstrom": [10.5, 10.5, 29.0], "elements": "O Si O O Si O O O Si O O O Si Si O O Si O O Si Si Si O O O O O O O Si Si O O Si O Si Si O Si O O O O O O O Si O O Si O Si O Si O Si O O O Si O O O Si O O Si Si O O O O O O Hf O O Hf O Hf O Hf O O Hf O O O O O O Hf O O Hf Hf O O Hf O Hf O O O O O O Hf Hf Hf O Hf O Hf Hf O Hf O O O O Hf O O O Hf Hf O O Hf O O O Hf O O Hf O O O Hf O O O Ga Ta Ta O O O Ta O O O O O O Ta O O O Ga O Ta O O O O O Ta", "tags": "11101001111001111000000001101101110011010000100011111010011010010000101122212222121121212211212111112211211111222112112211221221122212111222122111111111111111111111111111", "positions_angstrom": [[0.558, 7.702, 12.17], [7.184, 7.096, 11.58], [5.929, 6.108, 8.932], [5.727, 4.44, 7.119], [4.923, 8.748, 11.134], [9.86, 3.636, 5.719], [4.069, 10.345, 7.458], [7.74, 7.602, 10.185], [1.95, 1.307, 10.782], [7.085, 3.942, 9.555], [6.029, 8.106, 12.093], [3.89, 1.062, 5.115], [5.192, 7.603, 5.903], [7.044, 2.32, 12.577], [1.178, 5.814, 10.459], [3.166, 5.935, 9.015], [1.672, 6.601, 9.097], [2.062, 2.992, 5.468], [9.553, 6.292, 5.877], [6.739, 4.906, 8.276], [4.602, 10.347, 5.912], [10.162, 10.208, 6.345], [0.714, 2.523, 7.655], [4.682, 3.587, 5.031], [3.867, 2.398, 7.374], [6.71, 0.471, 16.122], [2.869, 1.07, 9.406], [0.279, 1.008, 5.548], [8.86, 2.224, 8.796], [8.526, 8.652, 9.189], [3.622, 2.554, 5.754], [1.582, 8.17, 9.44], [5.509, 2.298, 12.114], [7.831, 1.276, 15.194], [6.201, 0.14, 6.08], [4.479, 6.776, 8.747], [1.136, 6.218, 12.048], [0.46, 1.33, 10.077], [4.22, 1.172, 8.4], [5.276, 1.67, 9.517], [7.399, 4.626, 5.143], [4.439, 8.884, 5.205], [8.222, 4.952, 7.59], [5.248, 6.187, 5.108], [5.471, 10.252, 11.04], [1.017, 6.368, 7.584], [5.783, 4.693, 5.526], [9.318, 7.638, 8.213], [2.507, 6.157, 13.044], [0.194, 3.504, 11.929], [3.537, 8.664, 11.958], [4.895, 1.246, 11.068], [1.457, 10.339, 11.639], [8.778, 4.847, 6.043], [7.283, 1.168, 13.686], [7.301, 9.563, 6.583], [8.658, 9.953, 5.804], [1.612, 2.798, 11.54], [1.554, 0.502, 14.27], [10.303, 7.266, 6.968], [7.868, 2.023, 11.242], [10.142, 0.188, 7.899], [4.367, 7.405, 7.273], [8.324, 3.043, 10.06], [7.586, 9.566, 8.185], [0.325, 8.695, 6.315], [10.347, 1.604, 8.666], [0.586, 2.57, 6.04], [9.593, 3.79, 10.77], [6.732, 8.081, 6.18], [9.44, 9.466, 10.214], [4.639, 8.06, 9.736], [8.614, 9.136, 21.759], [5.114, 6.413, 21.958], [1.615, 7.887, 23.344], [6.829, -0.25, 20.07], [3.356, 1.492, 23.768], [10.361, 0.051, 22.238], [5.107, 3.884, 21.762], [10.361, 5.3, 22.245], [8.227, 4.715, 18.045], [5.116, 7.887, 23.349], [3.336, 7.746, 19.872], [5.195, 2.132, 18.153], [6.862, 0.049, 22.245], [2.774, 5.67, 16.009], [6.86, 1.489, 23.773], [8.529, 2.101, 18.206], [10.364, 9.182, 23.711], [1.612, 6.413, 21.956], [-0.089, 7.787, 19.899], [8.604, 3.547, 19.656], [1.611, 1.163, 21.952], [8.631, 10.116, 18.119], [8.608, 2.636, 23.349], [1.618, 8.974, 19.596], [3.431, -0.247, 20.027], [5.162, 10.076, 18.008], [6.863, 0.979, 18.45], [6.862, 7.718, 19.928], [1.608, 2.635, 23.345], [6.867, 9.183, 23.721], [2.455, 2.847, 17.708], [0.29, 2.302, 16.603], [3.364, 6.743, 23.768], [5.091, 4.959, 18.177], [0.346, 4.94, 12.682], [5.136, 3.572, 19.642], [10.212, 0.941, 18.273], [3.405, 6.319, 18.432], [10.361, 1.488, 23.769], [3.362, 5.3, 22.243], [8.613, 6.414, 21.957], [3.458, 1.03, 18.337], [1.774, 3.606, 19.707], [8.611, 1.166, 21.956], [-0.066, 6.352, 18.447], [1.601, 7.537, 18.062], [3.366, 9.185, 23.72], [10.365, 6.741, 23.772], [0.068, 2.514, 19.552], [8.625, 8.806, 19.644], [5.119, 9.134, 21.763], [5.112, 1.162, 21.959], [6.866, 5.019, 20.126], [8.615, 7.887, 23.346], [6.861, 5.298, 22.246], [10.245, 5.051, 20.03], [5.13, 7.414, 18.139], [3.361, 0.049, 22.242], [6.852, 3.931, 23.723], [1.618, 9.134, 21.758], [1.572, 0.022, 18.215], [5.108, 2.637, 23.348], [10.312, -0.198, 20.076], [9.331, 0.624, 15.232], [5.112, 8.83, 19.65], [8.603, 3.886, 21.765], [6.866, 6.739, 23.774], [1.609, 3.884, 21.762], [6.8, 6.244, 18.507], [10.354, 3.931, 23.719], [3.357, 3.934, 23.72], [3.382, 5.046, 20.096], [8.576, 4.384, 16.247], [3.404, 6.794, 14.562], [1.536, 3.987, 16.446], [5.068, 6.026, 14.137], [6.462, 5.644, 11.694], [3.496, 0.529, 16.35], [4.906, 10.036, 15.778], [1.639, 5.061, 18.273], [3.4, 1.087, 11.778], [1.652, 3.287, 14.748], [10.072, 2.521, 13.145], [6.866, 2.468, 19.964], [4.538, 8.22, 15.665], [0.324, 1.755, 14.68], [7.991, 2.774, 15.719], [7.333, 3.735, 13.309], [4.449, 10.395, 13.989], [0.554, 8.902, 10.762], [10.358, 4.979, 16.511], [6.86, 5.525, 13.626], [8.621, 7.268, 18.159], [8.064, 6.89, 12.982], [2.433, 8.469, 14.302], [3.374, 2.427, 19.974], [7.552, 5.614, 15.425], [2.762, 9.92, 13.124]]}, "run_times": ["melt and quench of 2 cells with the learned potential PET-MAD, 64 runs (170 atoms): 2,412 to 5,219 s each on 4 vCPUs (AMD EPYC, Intel Xeon).", "r²SCAN relaxation, 128 runs (170 atoms): 120 to 754 s each on 16 vCPUs (AMD EPYC, Intel Xeon).", "HSE06 single point, 4 runs (170 atoms): 473 to 785 s each on 16 vCPUs (AMD EPYC, Intel Xeon)."]}